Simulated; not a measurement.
{"material": "amorphous Ge₁₀Te₉₀", "family": "selector and phase-change alloys", "design": {"base": "Te", "second": "Ge", "second_percent": 10, "third": null, "third_percent": 0, "fourth": null, "fourth_percent": 0}, "nominal_atomic_percent": {"Ge": 10.0, "Te": 90.0}, "method": "One cell of this glass, which learned potentials quenched from the melt and DFT then relaxed. One cell's values scatter about the glass's. The melts were cooled under a load, which was chosen to bring six trial glasses near their measured densities. So fast a quench leaves more disorder than a real glass has, and the composition may really crystallise or unmix. The cells were relaxed in r²SCAN+rVV10 at one k-point, without spin, first by VASP and then more tightly by our DFT code, which moved this cell's atoms by up to 1.34 Å. The density, the neighbours, the spectrum and HSE06's levels are our DFT code's, of the cells as it left them. The moduli, the formation energy and any dielectric constant are VASP's, of the cells as VASP had left them. A cell counts as relaxed if no force is over 0.15 eV/Å. A learned potential proposes how the ions follow a strain or a field, and directions in which it slides are pinned. That can leave one cell's modulus a fifth too high. The moduli are Voigt's averages, an upper bound. Neighbours are counted within 0.4 Å of the sum of their covalent radii but not across four-membered rings, and their means are over the atoms. The mean bond length averages each kind of bond's median. The formation energy is from the elements' crystals and molecules, whose runs had their own cutoff and k-meshes, with no correction. The electrons' responses are plain r²SCAN's. The spectrum is our DFT code's, of independent electrons on a 2×2×2 mesh, with the empty bands raised by HSE06's shift. Tauc's line is fitted where α is 100,000 to 400,000 per cm. The index is at 1550 nm, from that spectrum alone. The index leaves out the defects' absorption, below the Tauc gap or under 0.25 eV in r²SCAN. A nearly gapless cell's index can be a fifth from the others'. The gap between a cell's HSE06 levels is left out where its gap at Γ in r²SCAN+rVV10 is under 0.25 eV, as such a cell may have a lower state with spin.", "check_against_measurements": {"summary": "Against measurements on chalcogenide films and glasses, this method's mean error, and its root-mean-square error in a change, were: density 3% low and 4% (32 cases, and 1 with no value); Young's modulus 14% low and 20% (32 cases); index 7% high and 11% (18 cases); dielectric constant κ 4% high and 24% (8 cases, and 2 with no value); Tauc gap 22% low and 29% (27 cases). Over amorphous materials of all sorts, they were 1% high and 2% for 50 bond lengths, and 1% high and 13% for 53 coordination numbers. Between like materials the Tauc gap did no better than predicting no change. There were too few cases to judge dielectric constant κ. No formation energy or thermal conductivity was compared. The check didn't have our DFT code's relaxation, spectra and levels, so the errors with those are untested.", "properties": {"density": {"bar": "met", "least_change_taken_as_resolved": "10%"}, "Young's modulus": {"bar": "missed, with an error in a change of 20%, against a bar of 13% and 44% for predicting no change", "least_change_taken_as_resolved": "22%"}, "refractive index": {"bar": "missed, with an error in a change of 11%, against a bar of 3.5% and 22% for predicting no change", "least_change_taken_as_resolved": "13%"}, "mean bond length": {"bar": "missed, with an error in a change of 2.7% among films, against a bar of 2% and 22% for predicting no change", "least_change_taken_as_resolved": "4%"}, "mean coordination number": {"bar": "missed, with an error in a change of 13% (15% among films), against a bar of 10% and 69% for predicting no change", "least_change_taken_as_resolved": "17%"}}, "failed": {"Tauc gap, between like materials": "an error in a change of 29%, against a bar of 9% and 24% for predicting no change"}}, "atoms_in_the_cell": {"Ge": 10, "Te": 90}, "density_g_per_cm3": 5.573, "youngs_modulus_gpa": null, "mean_coordination": 2.36, "mean_bond_length_angstrom": 2.755, "formation_energy_ev_per_atom": 0.102, "refractive_index": 4.324, "tauc_gap_ev": 0.786, "bulk_modulus_gpa": null, "shear_modulus_gpa": null, "hse06_gap_between_levels_at_gamma_ev": null, "failures": [], "structure_from_the_learned_potential": {"cubic_cell_side_angstrom": 15.173, "positions_angstrom": {"Ge": [[10.159, 8.034, 5.182], [6.148, 13.339, 1.697], [1.385, 4.14, 14.978], [3.335, 3.878, 12.231], [11.367, 7.225, 8.614], [6.486, 6.834, 6.198], [12.386, 3.534, 8.472], [3.292, 5.127, 8.692], [5.445, 9.699, 1.349], [13.694, 1.159, 10.596]], "Te": [[10.325, 5.65, 2.085], [14.815, 15.053, 8.618], [10.603, 1.578, 3.184], [13.784, 14.012, 2.734], [6.436, 0.321, 3.142], [6.719, 1.483, 6.792], [2.813, 2.111, 14.122], [8.809, 7.113, 11.553], [9.499, 1.28, 6.795], [4.561, 7.405, 4.492], [6.614, 7.473, 2.075], [7.343, 9.137, 7.197], [14.219, 3.713, 10.265], [14.706, 1.863, 4.661], [11.919, 3.304, 12.628], [10.03, 2.211, 14.314], [8.239, 3.786, 1.015], [14.903, 7.588, 10.354], [14.458, 8.767, 14.158], [2.256, 14.467, 5.032], [12.052, 7.601, 3.514], [1.19, 13.616, 11.302], [11.22, 9.368, 7.181], [11.673, 0.531, 0.798], [9.637, 11.425, 10.197], [2.25, 12.417, 1.891], [15.077, 12.814, 0.367], [15.114, 10.099, 9.107], [14.653, 8.862, 5.663], [5.804, 4.919, 7.885], [11.899, 12.561, 9.095], [1.662, 5.246, 6.671], [3.614, 14.956, 11.658], [7.574, 14.358, 10.307], [4.349, 7.972, 13.621], [9.103, 9.414, 1.518], [15.049, 6.119, 2.54], [0.753, 10.936, 13.231], [14.228, 3.398, 0.699], [14.791, 11.581, 5.591], [2.92, 2.815, 9.903], [6.164, 13.841, 6.477], [6.12, 7.778, 10.851], [12.332, 13.503, 13.104], [0.563, 1.366, 2.01], [10.775, 6.888, 14.848], [8.978, 6.225, 8.9], [3.101, 3.413, 5.012], [5.391, 11.431, 3.326], [6.536, 4.129, 3.298], [11.064, 0.767, 10.683], [12.55, 11.708, 3.824], [4.871, 11.584, 12.942], [13.682, 11.741, 11.237], [5.816, 4.618, 12.121], [2.534, 5.165, 1.927], [2.44, 10.981, 9.928], [9.92, 14.302, 5.003], [11.122, 11.325, 0.936], [12.572, 3.417, 3.919], [6.843, 1.719, 11.365], [6.082, 10.54, 10.629], [4.86, 10.627, 6.975], [2.452, 12.615, 7.404], [8.581, 12.703, 6.921], [6.944, 10.577, 14.576], [9.98, 3.156, 9.482], [4.813, 3.287, 1.235], [3.327, 8.281, 6.874], [1.131, 8.471, 3.445], [12.163, 7.929, 10.967], [3.253, 1.248, 6.773], [8.268, 13.815, 13.391], [13.525, 9.764, 1.389], [6.506, 0.83, 13.984], [8.373, 9.74, 4.367], [13.053, 5.541, 13.93], [8.851, 5.726, 5.563], [4.039, 13.68, 0.057], [4.908, 13.9, 9.293], [14.677, 0.349, 12.859], [8.704, 13.709, 1.025], [3.802, 1.114, 2.836], [12.889, 1.33, 7.093], [10.298, 11.35, 12.933], [1.522, 5.673, 12.848], [3.041, 9.077, 0.609], [6.183, 6.075, 14.704], [2.949, 7.262, 10.138], [12.656, 5.636, 7.0]]}}, "structure_relaxed_by_dft": {"cubic_cell_side_angstrom": 15.38, "positions_angstrom": {"Ge": [[10.187, 8.113, 5.277], [6.147, 13.499, 1.897], [1.343, 4.306, 15.148], [3.421, 3.862, 12.468], [11.55, 7.171, 8.772], [6.475, 6.978, 6.324], [12.053, 3.392, 8.618], [3.321, 5.215, 8.803], [6.054, 9.541, 1.254], [13.537, 1.067, 10.725]], "Te": [[11.014, 5.929, 1.826], [14.474, 15.313, 8.585], [10.21, 1.191, 2.555], [14.322, 14.921, 2.009], [5.613, 15.187, 3.834], [7.156, 0.896, 7.23], [2.549, 2.114, 14.256], [9.068, 6.848, 12.146], [9.35, 1.917, 5.867], [4.57, 7.599, 4.604], [7.344, 7.566, 2.448], [7.266, 9.387, 7.219], [14.111, 3.562, 10.192], [13.813, 1.759, 5.11], [11.745, 4.162, 12.519], [9.784, 3.493, 14.389], [8.128, 3.797, 1.816], [15.362, 7.75, 10.426], [14.847, 9.24, 14.708], [1.476, 14.668, 5.308], [12.233, 7.458, 3.773], [1.392, 13.813, 11.374], [11.414, 9.262, 7.282], [11.295, 1.339, 0.028], [9.906, 11.365, 10.593], [2.582, 12.447, 1.538], [0.558, 13.777, 0.128], [0.559, 10.068, 8.994], [14.865, 9.088, 5.542], [5.807, 5.007, 7.926], [11.984, 12.882, 9.506], [1.504, 5.25, 6.92], [3.939, 15.07, 11.771], [7.734, 14.794, 10.043], [3.576, 9.549, 13.241], [9.785, 9.663, 1.576], [15.319, 6.496, 2.269], [1.115, 11.015, 13.432], [14.235, 3.912, 0.657], [14.618, 11.819, 5.647], [2.939, 2.938, 10.06], [7.062, 13.641, 6.344], [6.401, 7.527, 11.673], [12.843, 13.379, 13.237], [0.117, 2.001, 2.526], [11.517, 7.655, 15.109], [9.154, 6.293, 9.409], [2.709, 3.352, 5.257], [5.432, 11.28, 3.115], [6.078, 3.695, 3.713], [10.882, 0.628, 10.853], [12.176, 11.61, 4.212], [5.78, 11.705, 12.957], [14.097, 11.941, 11.166], [5.947, 4.341, 12.848], [2.493, 5.034, 2.037], [2.682, 11.445, 10.24], [10.9, 13.873, 5.025], [11.613, 11.698, 0.725], [11.789, 3.168, 3.901], [6.781, 1.937, 11.6], [6.546, 10.123, 10.714], [4.542, 11.084, 6.911], [2.229, 12.841, 7.339], [9.596, 12.902, 7.306], [7.822, 10.409, 14.917], [9.807, 3.15, 9.979], [4.63, 2.936, 1.421], [3.266, 8.603, 6.821], [1.072, 8.916, 3.248], [12.636, 8.273, 10.854], [2.89, 1.139, 6.878], [8.243, 13.538, 12.609], [14.175, 10.467, 1.67], [7.246, 0.311, 14.182], [8.354, 9.915, 4.688], [13.436, 5.925, 13.891], [8.84, 5.916, 5.8], [4.457, 13.825, 15.315], [5.111, 13.941, 9.495], [14.667, 0.402, 12.92], [8.491, 14.106, 1.005], [3.288, 0.836, 2.803], [12.05, 1.003, 7.363], [11.052, 10.959, 13.347], [1.885, 5.908, 13.047], [3.951, 8.3, 0.29], [6.873, 5.83, 0.295], [3.149, 7.213, 10.406], [12.479, 5.414, 7.07]]}}, "structure_as_vasp_had_left_it": {"cubic_cell_side_angstrom": 15.4, "positions_angstrom": {"Ge": [[10.183, 8.05, 5.422], [6.054, 13.593, 1.609], [1.37, 4.327, 15.231], [3.461, 3.873, 12.516], [11.707, 7.123, 8.837], [6.526, 6.676, 6.304], [12.661, 3.431, 8.577], [3.433, 5.013, 8.843], [5.677, 9.739, 1.319], [13.97, 1.119, 10.902]], "Te": [[10.579, 6.014, 2.25], [15.065, 15.329, 8.824], [10.449, 1.68, 2.628], [14.146, 14.638, 2.437], [6.148, 0.064, 3.441], [6.592, 1.314, 6.813], [2.664, 2.165, 14.378], [9.119, 6.56, 12.049], [9.38, 1.51, 6.294], [4.572, 7.354, 4.621], [7.02, 7.666, 2.231], [7.249, 9.007, 7.386], [14.536, 3.617, 10.314], [14.543, 1.897, 4.645], [11.766, 4.163, 12.524], [9.837, 2.653, 13.883], [8.059, 4.186, 1.046], [15.384, 7.693, 10.316], [14.413, 9.127, 14.52], [2.232, 14.651, 5.173], [12.235, 7.649, 3.896], [1.578, 13.842, 11.66], [11.19, 9.266, 7.51], [11.425, 1.04, 0.109], [9.977, 11.783, 10.475], [2.333, 12.576, 2.086], [0.133, 13.229, 0.451], [0.506, 9.93, 8.784], [14.576, 9.304, 5.795], [5.913, 4.7, 7.94], [12.023, 13.282, 9.457], [1.669, 5.105, 6.926], [4.13, 14.891, 12.229], [7.846, 14.927, 10.349], [3.863, 8.416, 13.431], [9.311, 9.664, 1.576], [15.216, 6.402, 2.453], [0.761, 10.831, 13.288], [14.287, 3.786, 0.57], [14.956, 12.034, 5.569], [2.987, 2.789, 10.185], [6.357, 13.821, 6.771], [6.58, 7.54, 11.18], [12.82, 13.438, 13.336], [0.393, 1.666, 2.014], [11.04, 7.55, 0.022], [9.361, 5.955, 9.355], [2.948, 3.339, 5.097], [5.595, 11.56, 3.203], [6.477, 3.991, 3.34], [11.342, 0.471, 10.71], [12.75, 12.232, 3.8], [5.067, 11.028, 12.976], [14.248, 11.987, 11.45], [5.951, 4.601, 12.599], [2.475, 5.13, 2.088], [2.536, 11.446, 10.297], [9.799, 14.605, 4.817], [11.213, 11.732, 0.913], [12.384, 3.363, 3.77], [6.959, 2.039, 11.467], [6.651, 10.295, 10.78], [4.579, 10.741, 7.08], [2.561, 12.733, 7.592], [8.988, 13.136, 7.052], [7.301, 10.519, 14.832], [10.254, 3.036, 9.633], [4.709, 3.175, 1.269], [3.208, 8.259, 6.818], [0.769, 8.832, 3.49], [12.691, 8.148, 10.996], [3.169, 1.224, 6.947], [8.385, 13.947, 13.117], [13.661, 10.35, 1.599], [7.061, 0.807, 14.121], [8.234, 9.707, 4.853], [13.181, 5.92, 14.17], [8.968, 5.722, 5.76], [3.944, 13.674, 0.013], [5.298, 13.948, 9.7], [14.85, 0.382, 13.189], [8.448, 14.132, 0.718], [3.625, 1.015, 2.917], [13.02, 1.12, 7.282], [10.729, 11.331, 13.266], [1.809, 5.862, 13.075], [3.2, 9.327, 0.568], [6.558, 6.241, 15.195], [3.184, 7.12, 10.317], [12.841, 5.537, 7.081]]}}, "notes_on_the_results": {"why_null": "Values of hse06_gap_between_levels_at_gamma_ev that aren't known to be sound are left out. Values of youngs_modulus_gpa, bulk_modulus_gpa and shear_modulus_gpa that aren't known to be sound are left out."}, "run_times": ["melt and quench on a learned NEP in LAMMPS, and an anneal on PET-MAD-S 1.6, 6 runs (100 atoms): 616 to 1,425 s each on 4 vCPUs (AMD EPYC, Intel Xeon).", "r²SCAN+rVV10 relaxation in our DFT code, 6 runs (100 atoms): 222 to 1,266 s each on 8 vCPUs (Intel Xeon).", "r²SCAN optical spectrum and HSE06 levels in our DFT code, 6 runs (100 atoms): 163 to 391 s each on 16 vCPUs (AMD EPYC, Intel Xeon)."]}